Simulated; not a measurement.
{"formula": "LiZr2(AsO4)3", "space_group": "R-3c", "property": "lattice thermal conductivity", "of": {"temperature_K": 300}, "method": {"name": "harmonic phonons by finite displacements in r²SCAN", "program": "Our DFT code for the forces and phonopy 4.13 for the interpolation, with our own scripts for the force constants and sums", "known_error": "In our tests of r²SCAN, 11 of 136 crystals with a measured structure had an imaginary mode, and in 7 crystals whose lowest mode was at 20i to 73i cm⁻¹, VASP's lay within 9 cm⁻¹ of it."}, "notes": ["Wavevectors q are in the reciprocal axes of the conventional cell.", "The remaining notes are on the crystal's structure and ground state.", "A real form can lie above another if it is made at high pressure or temperature. DFT can also misrank two forms, as r²SCAN puts rutile above anatase, and hcp Co above bcc.", "The gap in r²SCAN is typically 20 to 30% too narrow, by our tests."], "caution": "Some of these results are doubtful; see the notes after them.", "values": {"conductivity_W_per_m_K": null}, "structure": {"cell": {"a": 9.205, "c": 22.167}, "sites": [["Li", "6b", 0, 0, 0], ["Zr", "12c", 0, 0, 0.1404], ["As", "18e", 0.2947, 0, 0.25], ["O", "36f", 0.0038, 0.1902, 0.3113], ["O", "36f", 0.0186, 0.1809, 0.9229]], "relaxed_in": "r²SCAN", "starting_structure": "a calculated one from the Materials Project"}, "ground_state": {"method": "r²SCAN", "program": "our DFT code", "energy_above_hull_meV_per_atom": 16, "magnetic_order": "none"}, "notes_on_the_results": {"notes": ["No conductivity was calculated, since the Boltzmann equation needs every phonon to be real.", "There are imaginary modes at 4 of the 4 wavevectors that were calculated. The lowest calculated mode is 93i cm⁻¹ at q = (0, 1/2, 1). It has 80% of its kinetic energy on Li and 15% on O, and moves the atoms mostly perpendicular to c. Li moves furthest. So the crystal would distort at 0 K, unless zero-point motion prevents it. Heat can make such a structure stable, which harmonic phonons can't show.", "The remaining notes are on the crystal's structure and ground state.", "The crystal lies 16 meV per atom above another structure of this formula, one from the Materials Project in space group P2_1/c."]}, "run_times": {"this_property": ["Our DFT code, r²SCAN single point (36 atoms, 32 k-points): 23 s on 4 vCPUs (AMD EPYC).", "Our DFT code, r²SCAN single point, 85 runs: from 13 s (36 atoms, 32 k-points) to 36 s (72 atoms, 16 k-points) on 16 vCPUs, summing to 34 min.", "Our DFT code, r²SCAN DFPT permittivity and Born charges with their ground state (36 atoms, 16 k-points, further k-points of its own for the field's response): 23 s on 16 vCPUs (AMD EPYC).", "phonopy, phonon spectrum and thermal properties from given force constants (36 atoms): 7 s on 4 vCPUs (AMD EPYC).", "phonopy, phonon density of states from given force constants (36 atoms): 3 s on 4 vCPUs (AMD EPYC).", "Together these used 9.3 vCPU-hours."]}}